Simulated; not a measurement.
{"property": "adsorption energy", "adsorbate": "HNEtMe", "adsorbate_name": "ethylmethylamine", "adsorbate_formula": "C3H9N", "surface": "bare W(110)", "series": ["Adsorption of the secondary amines on bare W(110), changing the alkyl groups", "Adsorption of HNEtMe on the close-packed faces of bare metals, changing the metal", "Adsorption of HNEtMe on the metals, nitrides and oxides that meet in selective deposition, changing the surface"], "definition": "The energy of the slab with one adsorbate, less those of the relaxed clean slab and the free adsorbate, so that a negative one means binding. It has no zero-point, thermal or spin–orbit term.", "method": "Plane-wave PAW DFT, with a dipole correction and Gaussian smearing of 0.2 eV, extrapolated to none. r²SCAN+rVV10 relaxed the slabs at a cutoff of 570 eV with a Γ-centred 3×3 mesh. rev-vdW-DF2 and vdW-DF2 each relaxed the lowest structure and its references again, with no search of its own (so a looser form may be lower in it) and with the slab scaled to its own lattice, at 510 eV (570 for vdW-DF2). The free adsorbate is in a box, at Γ with 0.01 eV of smearing, relaxed from a conformer that the learned potential OrbMol chose. The DFT code's cutoffs are the middle of a smooth edge, and its single points have its search for lower electronic states. The slab's runs have no spin.", "slab": "The slab was cut from the bulk crystal, with 4 atomic layers. The lowest 2 are held at the bulk's places. Its cell has 64 W, and one adsorbate on one side, which is 0.88 per nm².", "search": "The learned potential PET-MAD with D3 and another learned potential proposed poses from 240 starts and 48 further moves. DFT took a few steps in 10 trials, and went on to relax 4. The search was for the whole molecule, and didn't look for its reactions, whose products may lie much lower. Starts were put in contact, so a barrier may lie between the gas and a structure here.", "known_errors": "Against 16 measured energies of NH₃ and small organic molecules on Cu, Ag, Au and Pt, r²SCAN+rVV10 failed our check. It missed them by 0.22 eV on average (31% of their mean), always binding too strongly, and changes between like cases by 0.22 eV (42%). The other methods' errors in the energies were 11% in rev-vdW-DF2, 34% in vdW-DF2 and 55% in RPBE (4 cases). Against the RPA on its own structures, on Cu, Ru, Mo and TiN, r²SCAN+rVV10 bound molecules more strongly by 0.42 eV on average (44%, in 38 cases), and atoms and radicals by 0.45 eV (12%, in 17). rev-vdW-DF2 did so by 21% and 13%. In 70 random cases, two searches that were at least as thorough as this one differed by over 0.05 eV in five (by up to 1.2 eV, or about 50%), and in a sixth only one of them found a minimum with the molecule whole. So a lower structure is missed in a few per cent or more. In 25 cases, 1.3 to 2 times the area moved the energy by 0.02 eV on average (1%), and 0.19 at most. On ten metallic faces two more held layers moved CO's and O's energies by 0.06 eV on average (2%), and by 0.13 at most.", "adsorption_energy_eV": {"r²SCAN+rVV10": -1.57, "rev-vdW-DF2": -1.4, "vdW-DF2": -1.0}, "agreement": "The 3 functionals agree on the sign. They span 0.57 eV, or 36% of r²SCAN+rVV10's value.", "log10_of_the_desorption_rate_per_s": {"about": "Only an estimate, which takes the binding energy for the barrier. Its prefactor of 1e16 per second is assumed, and could be off by two or three powers of ten. Each 0.1 eV of error in the energy is about another, and r²SCAN+rVV10 mostly binds too strongly, so the true rate is probably higher, and may lie outside the range. A reaction may come first.", "150 °C": {"r²SCAN+rVV10": -3, "range_over_the_functionals": [-3, 4]}, "300 °C": {"r²SCAN+rVV10": 2, "range_over_the_functionals": [2, 7]}}, "in_r²SCAN+rVV10": {"geometry": {"about": "A bond here is a distance within 0.4 Å of the sum of two covalent radii, or 0.3 Å with H.", "binding": "Its N is bonded to 1 W of the surface.", "bonds_to_the_surface": {"adsorbate N (which had bonds to 2 C and 1 H) to surface W": {"ang": [2.32], "bond_index_ICOBI": [0.37]}}, "height_of_its_lowest_N_over_the_outermost_W_ang": 2.45, "its_most_changed_bonds_free_and_adsorbed_ang": {"C–N": [[1.455, 1.492], [1.452, 1.478]], "C–H": [[1.103, 1.093], [1.106, 1.097], [1.093, 1.1], [1.092, 1.096]]}, "angles_free_and_adsorbed_deg": {"at its bonded N": [[108.9, 109.5, 112.6], [105.5, 107.0, 111.0]]}, "largest_move_in_the_slab_but_for_H_ang": {"W": 0.14}, "shortest_distance_to_its_periodic_images_ang": 6.86}, "parts_of_the_energy_eV": {"straining_the_slab": 0.14, "straining_the_adsorbate": 0.11, "joining_the_two_in_those_shapes": -1.82}, "rVV10's_term_within_the_whole_eV": -0.45, "bader_charges_e": {"net_on_the_adsorbate's_atoms": 0.01, "at_its_closest_bonds_before_and_after": {"adsorbate N (which had bonds to 2 C and 1 H)": [-1.03, -1.09], "surface W": [-0.06, 0.24]}}, "dipole_of_the_free_adsorbate_debye": 0.9, "work_function_clean_and_covered_eV": [4.99, 3.9], "d_band_centre_of_the_clean_site_from_the_fermi_level_eV": {"W": 0.0}, "structure": {"about": "In Å, from the slab's nearest atom, with z along the outward normal.", "cell_ang": [[10.951, 0.0, 0.0], [-3.65, 10.325, 0.0], [0.0, 0.0, 28.0]], "adsorbate": ["C -2.17 0.39 3.30", "C -0.79 0.96 3.07", "N 0.12 0.05 2.32", "C 0.27 -1.25 3.01", "H -2.83 1.17 3.70", "H -2.17 -0.45 3.99", "H -2.63 0.04 2.36", "H -0.85 1.90 2.51", "H -0.32 1.19 4.04", "H 1.03 0.50 2.33", "H 0.44 -1.09 4.09", "H -0.63 -1.85 2.87", "H 1.12 -1.78 2.59"], "nearest_atoms_of_the_slab": ["W 0.00 0.00 0.00", "W -2.74 -0.01 -0.15", "W -0.90 2.60 -0.15", "W 0.92 -2.59 -0.16", "W 2.76 0.01 -0.16", "W -1.83 -2.59 -0.16", "W 1.84 2.59 -0.15", "W -3.64 2.58 -0.15", "W -5.47 0.00 -0.14", "W 3.66 -2.58 -0.14"]}}, "as_the_other_functionals_relaxed_it": {"rev-vdW-DF2": {"lattice_longer_by_percent": 0.3, "bond_from_its_N_to_W_ang": 2.33}, "vdW-DF2": {"lattice_longer_by_percent": 2.7, "bond_from_its_N_to_W_ang": 2.46}}, "orbital_levels_from_the_vacuum_eV": {"about": "An empty level within 1.2 eV of the vacuum is left out.", "r²SCAN+rVV10": {"free_adsorbate": {"highest_filled": -5.27}}}, "runs_below": "They are those on the slab with its adsorbate, and any that ran out of memory. The references' had like inputs, and are left out with their warnings. The first steps were stopped after six on purpose, which the DFT code can call a failure.", "run_times": ["relaxations with a learned potential, and not DFT (77 atoms): 18 s on one shared H100.", "search for poses with the learned potential PET-MAD-S 1.6.0 and D3 (77 atoms): 643 s on 16 vCPUs (Intel Xeon).", "r²SCAN+rVV10 first steps from several poses in the DFT code, 3 runs (77 atoms): 839 to 1,548 s each on 8 vCPUs (AMD EPYC).", "r²SCAN+rVV10 relaxation, 4 runs (77 atoms): 137 to 1,185 s each on 8 vCPUs (AMD EPYC, Intel Xeon).", "run in the DFT code that needed more memory, 2 runs: 329 to 433 s each on 8 vCPUs (AMD EPYC).", "r²SCAN+rVV10 single point (77 atoms): 465 s on 16 vCPUs (AMD EPYC).", "r²SCAN+rVV10 single point, 2 runs (77 atoms): 299 to 488 s each on 8 vCPUs (AMD EPYC).", "rev-vdW-DF2 relaxation (77 atoms): 734 s on 8 vCPUs (AMD EPYC).", "rev-vdW-DF2 single point (77 atoms): 80 s on 8 vCPUs (AMD EPYC).", "vdW-DF2 relaxation (77 atoms): 999 s on 8 vCPUs (AMD EPYC).", "vdW-DF2 single point (77 atoms): 56 s on 16 vCPUs (AMD EPYC)."]}